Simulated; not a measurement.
{"formula": "RbGd2CuSe4", "space_group": "Cmcm", "property": "altermagnetism and spin splitting", "method": {"name": "r²SCAN+rVV10", "program": "dft", "known_error": "Its classing of a given order agreed with a second analysis for all 137 antiferromagnets in our tests, so it is as sure as the calculated order and structure."}, "notes": ["The remaining notes are on the crystal's structure and ground state.", "r²SCAN+rVV10 can choose the wrong magnetic order, or give one to a crystal that really has none."], "caution": "The crystal's structure or ground state is in some doubt; see the notes after the results.", "values": {"is_altermagnet": false, "largest_spin_moment_within_a_sphere_μB": 6.98, "best_other_order_less_best_altermagnet_meV_per_magnetic_atom": -3.5}, "structure": {"cell": {"a": 4.139, "b": 14.245, "c": 14.341}, "sites": [["Rb", "4c", 0, 0.1089, 0.25], ["Gd", "8f", 0, 0.3655, 0.0627], ["Cu", "4c", 0, 0.8372, 0.25], ["Se", "4a", 0, 0, 0], ["Se", "4c", 0, 0.4293, 0.25], ["Se", "8f", 0, 0.2633, 0.6117]], "relaxed_in": "r²SCAN+rVV10", "starting_structure": "a measured one from the Crystallography Open Database"}, "ground_state": {"method": "r²SCAN+rVV10", "program": "dft", "energy_above_hull_meV_per_atom": 0, "magnetic_order": "antiferromagnetic"}, "notes_on_the_results": {"notes": ["In the calculated order, spins are parallel out to 4.14 Å, and opposed in all of the Gd–Gd pairs at 4.23 Å and in all at 4.28 Å. The real crystal's pattern can be another.", "It isn't an altermagnet, since an inversion takes one spin's atoms to the other's, which makes the two spins' bands the same at every k-point. Of the orders that were searched, the best altermagnet lies 3.5 meV per Gd higher. That compares the best order of each sort on the structure and k-points of the search's rougher runs, and so leaves out what each gains by relaxing.", "The remaining notes are on the crystal's structure and ground state.", "At its size, the gap in r²SCAN+rVV10 is typically 20 to 40% too narrow, by our tests, and can be under half the real one."]}}